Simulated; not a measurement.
{"formula": "Ga2AlAsTe3", "space_group": "Cm", "property": "spin–orbit splittings at the band edges", "method": {"name": "r²SCAN with spin–orbit coupling", "program": "dft", "known_error": "In our tests on 11 semiconductors with no atom heavier than tellurium, r²SCAN's split-off energies were typically 5% under the measured ones (in Carrier and Wei, arXiv:cond-mat/0403409), while its gaps are usually too narrow, and its spin splittings have had only one test against measurement (Sakano et al., arXiv:1205.3005)."}, "notes": ["The bands, and so the gap, were made self-consistent with spin–orbit coupling, with no atom moved.", "Coordinates of k are in the reciprocal axes of the conventional cell."], "caution": "Some of these results are doubtful; see the notes after them.", "values": {"r²SCAN_gap_without_the_coupling_eV": 0.49, "r²SCAN_gap_with_the_coupling_eV": 0.42, "valence_top_at": "Γ", "conduction_bottom_at": "near k = (0.02, 0.01, 0)", "valence_spin_splitting_meV": 0, "valence_spin_splitting_coefficient_α_eV_Å": 0.1, "conduction_spin_splitting_meV": 10, "conduction_spin_splitting_coefficient_α_eV_Å": 0.59}, "structure": {"cell": {"a": 13.682, "b": 4.105, "c": 7.17, "beta": 99.07}, "sites": [["Ga", "2a", 0, 0, 0], ["Ga", "2a", 0.2523, 0, 0.7583], ["Al", "2a", 0.4989, 0, 0.5317], ["As", "2a", 0.0681, 0, 0.7024], ["Te", "2a", 0.311, 0, 0.4396], ["Te", "2a", 0.5772, 0, 0.2088], ["Te", "2a", 0.8075, 0, 0.9878]], "relaxed_in": "r²SCAN+rVV10", "starting_structure": "a calculated one, made by putting other elements into a structure from the Materials Project or the Crystallography Open Database and relaxing it with the learned potential PET-OMat"}, "ground_state": {"method": "r²SCAN+rVV10", "program": "dft", "energy_above_hull_meV_per_atom": 23, "magnetic_order": "none"}, "notes_on_the_results": {"notes": ["r²SCAN's gap with the coupling, 0.42 eV, is well under HSE06's with spin–orbit coupling, 0.74, which can make the spin splittings many times too large.", "Without the coupling, the valence edge at Γ has three levels within 910 meV. With it, the second pair of levels there lies 664 meV lower than the first, and the third 1.21 eV lower. The closest fit to one threefold level has a split-off energy of 646 meV. That doesn't count as a value, since levels so far apart may be unrelated, and fit by chance.", "Without the coupling, the conduction edge isn't a threefold level that lies clear of the other bands, so it gets no split-off energy.", "Spins at the valence edge: the band's two branches lie within 1 meV of each other. Near Γ they part by 2αk, with a linear coefficient α of 0.10 eV Å along [0 1 0], under 0.05 along [2 0 −1], and next to nothing at right angles to both. The spins keep mostly to one axis, along [2 0 −3]. Their component along it makes up 93% of their squared length, with each direction of k weighted by its splitting squared. Rashba's pattern makes up 26% of the spins' squared length, with the same weights.", "Spins at the conduction edge: the band's two branches lie 9.8 meV apart. The edge lies 0.011 Å⁻¹ from Γ, where time reversal makes them meet, and 2.0 meV lower than the band there. Near Γ they part by 2αk, with a linear coefficient α of 0.59 eV Å along [0 1 0], 0.52 roughly along [1 0 −3], and next to nothing at right angles to both. The edge's offset is partly in a direction with less splitting, and parts the levels only as 0.008 Å⁻¹ would at the largest α. The spins circle round the point at right angles to k, in Rashba's pattern. Their component along any one axis makes up at most 57% of their squared length, with each direction of k weighted by its splitting squared. Rashba's pattern makes up 99% of the spins' squared length, with the same weights.", "The remaining notes are on the crystal's structure and ground state.", "In r²SCAN+rVV10, a gap as narrow as this crystal's is often half the real one, or less."]}, "run_times": {"this_property": ["r²SCAN single point, 2 runs (7 atoms): 10 s (60 k-points) and 20 s (192 k-points) on 4 vCPUs (Intel Xeon 6975P-C).", "r²SCAN single point with band energies, 2 runs (7 atoms, 128 k-points): 17 s (bands at 38 k-points) and 35 s (bands at 180 k-points) on 4 vCPUs.", "r²SCAN+SOC single point with band energies (7 atoms, 80 k-points, with a search for the band edges over many further k-points): 40 s on 16 vCPUs (AMD EPYC).", "Together these used 16 vCPU-minutes."]}}